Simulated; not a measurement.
{"formula": "Li2MnO2", "space_group": "P-3m1", "property": "band gap", "method": {"name": "HSE06, without phonons or spin–orbit coupling", "program": "dft", "known_error": "We have no test on such salts of divalent manganese, and in our tests on ten ionic halides without moments, to which it gave 4 to 6 eV, HSE06 was 1.1 to 2.6 eV narrower than the measured band gap."}, "notes": ["Whether the gap is direct is judged in the zone of the magnetic cell, which is 4 times as large as the crystal's primitive cell and folds its bands.", "Excitations within a partly filled d shell can absorb light far below this gap.", "The remaining notes are on the crystal's structure and ground state.", "A non-collinear magnetic order, of which none was calculated, may be lower.", "r²SCAN+U can choose the wrong magnetic order, or give one to a crystal that really has none."], "caution": "The crystal's structure or ground state is in some doubt; see the notes after the results.", "values": {"band_gap_eV": 4.32, "gap_type": "indirect", "least_direct_gap_eV": 4.38, "sizes_of_the_largest_moments_within_atomic_spheres_μB": {"Mn": 4.29}}, "structure": {"cell": {"a": 3.169, "c": 5.268}, "sites": [["Li", "2d", "1/3", "2/3", 0.3703], ["Mn", "1a", 0, 0, 0], ["O", "2d", "1/3", "2/3", 0.7519]], "relaxed_in": "r²SCAN+U (U = 1.7 eV on Mn)", "starting_structure": "a measured one from the Crystallography Open Database"}, "ground_state": {"method": "r²SCAN+U", "program": "dft", "energy_above_hull_meV_per_atom": 6, "band_gap_eV": 3.4, "magnetic_order": "antiferromagnetic"}, "notes_on_the_results": {"notes": ["The remaining notes are on the crystal's structure and ground state.", "In its magnetic order, a distortion shifts atoms by up to 0.02 Å, which is averaged out in the structure that is given."]}, "run_times": {"this_property": ["HSE06 single point with band energies (20 atoms, 36 k-points, bands at 5 k-points, spin-polarised): 33 s on 16 vCPUs (AMD EPYC)."]}}